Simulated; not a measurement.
{"formula": "Ni2Mn3Nb(PO4)6", "space_group": "P1", "property": "electric field gradients and quadrupole couplings", "method": {"name": "r²SCAN+U (U = 2.4 eV on Ni and 1.7 eV on Mn)", "program": "our DFT code", "known_error": "In our tests on 74 crystals, none a known magnet or with a U, 83 quadrupole couplings lay typically 10% from the measured ones, but small ones can be far off, and in four salts with nearly degenerate d orbitals Fe's Mössbauer splittings were mostly 1.6 to 3 times too large."}, "notes": ["The gradients are for atoms at rest. Vzz is the tensor's principal value of largest size. A coupling is the size of eQVzz/h, for the isotope's tabulated quadrupole moment Q (Stone, IAEA, INDC(NDS)-0833, 2021). A site's number counts its element's sites in the structure's order.", "The gradients are those of the magnetic state, whose order, uneven filling of the orbitals or slight distortion can give a site a gradient or an asymmetry that the structure's symmetry forbids. Where it makes a site's atoms differ, the largest is given. An NQR line leaves out the hyperfine field of that order, which would split it.", "The remaining notes are on the crystal's structure and ground state.", "In our tests on oxides, the gap in r²SCAN with a U missed measured ones by 0.5 eV on average, and was about as often too wide as too narrow.", "r²SCAN+U can choose the wrong magnetic order, or give one to a crystal that really has none.", "With a U, an order of the d orbitals can distort a crystal far more than it really does."], "caution": "Some of these results are doubtful; see the notes after them.", "values": {"sites": {"Ni1": {"Vzz_1e21_V_per_m2": 2.96, "asymmetry": 0.76, "isotope": "61Ni", "quadrupole_coupling_size_MHz": 11.6, "highest_NQR_line_MHz": 6.34}, "Ni2": {"Vzz_1e21_V_per_m2": -2.12, "asymmetry": 0.32, "isotope": "61Ni", "quadrupole_coupling_size_MHz": 8.3, "highest_NQR_line_MHz": 4.22}, "Mn1": {"Vzz_1e21_V_per_m2": -5.55, "asymmetry": 0.57, "isotope": "55Mn", "quadrupole_coupling_size_MHz": 44.3, "highest_NQR_line_MHz": 12.6}, "Mn2": {"Vzz_1e21_V_per_m2": -8.21, "asymmetry": 0.32, "isotope": "55Mn", "quadrupole_coupling_size_MHz": 65.5, "highest_NQR_line_MHz": 19.3}, "Mn3": {"Vzz_1e21_V_per_m2": 8.49, "asymmetry": 0.92, "isotope": "55Mn", "quadrupole_coupling_size_MHz": 67.7, "highest_NQR_line_MHz": 18.2}, "Nb": {"Vzz_1e21_V_per_m2": 2.8, "asymmetry": 0.59, "Vzz_axis": "at 68° to its shortest bond (to O)", "isotope": "93Nb", "quadrupole_coupling_size_MHz": 21.7, "highest_NQR_line_MHz": 3.51}, "P1": {"Vzz_1e21_V_per_m2": -3.01, "asymmetry": 0.87}, "P2": {"Vzz_1e21_V_per_m2": 3.54, "asymmetry": 0.22}, "P3": {"Vzz_1e21_V_per_m2": -4.17, "asymmetry": 0.95}, "P4": {"Vzz_1e21_V_per_m2": -3.78, "asymmetry": 0.65}, "P5": {"Vzz_1e21_V_per_m2": 2.33, "asymmetry": 0.32}, "P6": {"Vzz_1e21_V_per_m2": 4.18, "asymmetry": 0.73}, "O1": {"Vzz_1e21_V_per_m2": 8.94, "asymmetry": 0.01, "isotope": "17O", "quadrupole_coupling_size_MHz": 5.53, "highest_NQR_line_MHz": 1.66}, "O2": {"Vzz_1e21_V_per_m2": 9.56, "asymmetry": 0.66, "isotope": "17O", "quadrupole_coupling_size_MHz": 5.92, "highest_NQR_line_MHz": 1.66}, "O3": {"Vzz_1e21_V_per_m2": 10.2, "asymmetry": 0.61, "isotope": "17O", "quadrupole_coupling_size_MHz": 6.34, "highest_NQR_line_MHz": 1.79}, "O4": {"Vzz_1e21_V_per_m2": 11.1, "asymmetry": 0.22, "isotope": "17O", "quadrupole_coupling_size_MHz": 6.86, "highest_NQR_line_MHz": 2.04}, "O5": {"Vzz_1e21_V_per_m2": 9.42, "asymmetry": 0.1, "isotope": "17O", "quadrupole_coupling_size_MHz": 5.83, "highest_NQR_line_MHz": 1.75}, "O6": {"Vzz_1e21_V_per_m2": 10.3, "asymmetry": 0.43, "isotope": "17O", "quadrupole_coupling_size_MHz": 6.35, "highest_NQR_line_MHz": 1.84}, "O7": {"Vzz_1e21_V_per_m2": 9.19, "asymmetry": 0.65, "isotope": "17O", "quadrupole_coupling_size_MHz": 5.69, "highest_NQR_line_MHz": 1.6}, "O8": {"Vzz_1e21_V_per_m2": 11.5, "asymmetry": 0.19, "isotope": "17O", "quadrupole_coupling_size_MHz": 7.09, "highest_NQR_line_MHz": 2.11}, "O9": {"Vzz_1e21_V_per_m2": 9.33, "asymmetry": 0.13, "isotope": "17O", "quadrupole_coupling_size_MHz": 5.78, "highest_NQR_line_MHz": 1.73}, "O10": {"Vzz_1e21_V_per_m2": -10.1, "asymmetry": 0.92, "isotope": "17O", "quadrupole_coupling_size_MHz": 6.23, "highest_NQR_line_MHz": 1.67}, "O11": {"Vzz_1e21_V_per_m2": -9.86, "asymmetry": 0.96, "isotope": "17O", "quadrupole_coupling_size_MHz": 6.11, "highest_NQR_line_MHz": 1.63}, "O12": {"Vzz_1e21_V_per_m2": 9.43, "asymmetry": 0.13, "isotope": "17O", "quadrupole_coupling_size_MHz": 5.84, "highest_NQR_line_MHz": 1.75}, "O13": {"Vzz_1e21_V_per_m2": 9.53, "asymmetry": 0.24, "isotope": "17O", "quadrupole_coupling_size_MHz": 5.9, "highest_NQR_line_MHz": 1.75}, "O14": {"Vzz_1e21_V_per_m2": 9.77, "asymmetry": 0.97, "isotope": "17O", "quadrupole_coupling_size_MHz": 6.05, "highest_NQR_line_MHz": 1.61}, "O15": {"Vzz_1e21_V_per_m2": 9.9, "asymmetry": 0.89, "isotope": "17O", "quadrupole_coupling_size_MHz": 6.13, "highest_NQR_line_MHz": 1.65}, "O16": {"Vzz_1e21_V_per_m2": 9.22, "asymmetry": 0.16, "isotope": "17O", "quadrupole_coupling_size_MHz": 5.71, "highest_NQR_line_MHz": 1.7}, "O17": {"Vzz_1e21_V_per_m2": 11.4, "asymmetry": 0.16, "isotope": "17O", "quadrupole_coupling_size_MHz": 7.03, "highest_NQR_line_MHz": 2.1}, "O18": {"Vzz_1e21_V_per_m2": -10.5, "asymmetry": 0.9, "isotope": "17O", "quadrupole_coupling_size_MHz": 6.52, "highest_NQR_line_MHz": 1.75}, "O19": {"Vzz_1e21_V_per_m2": 10.2, "asymmetry": 0.52, "isotope": "17O", "quadrupole_coupling_size_MHz": 6.31, "highest_NQR_line_MHz": 1.8}, "O20": {"Vzz_1e21_V_per_m2": 10.3, "asymmetry": 0.19, "isotope": "17O", "quadrupole_coupling_size_MHz": 6.4, "highest_NQR_line_MHz": 1.91}, "O21": {"Vzz_1e21_V_per_m2": 11.4, "asymmetry": 0.25, "isotope": "17O", "quadrupole_coupling_size_MHz": 7.05, "highest_NQR_line_MHz": 2.09}, "O22": {"Vzz_1e21_V_per_m2": 9.4, "asymmetry": 0.44, "isotope": "17O", "quadrupole_coupling_size_MHz": 5.82, "highest_NQR_line_MHz": 1.69}, "O23": {"Vzz_1e21_V_per_m2": 9.81, "asymmetry": 0.93, "isotope": "17O", "quadrupole_coupling_size_MHz": 6.07, "highest_NQR_line_MHz": 1.62}, "O24": {"Vzz_1e21_V_per_m2": 11.8, "asymmetry": 0.17, "isotope": "17O", "quadrupole_coupling_size_MHz": 7.29, "highest_NQR_line_MHz": 2.17}}}, "structure": {"cell": {"a": 8.346, "b": 8.441, "c": 8.536, "alpha": 60.49, "beta": 89.76, "gamma": 61.14}, "sites": [["Ni", "1a", 0, 0, 0], ["Ni", "1a", 0.4912, 0.022, 0.4825], ["Mn", "1a", 0.3554, 0.734, 0.629], ["Mn", "1a", 0.6333, 0.3086, 0.3411], ["Mn", "1a", 0.8414, 0.7401, 0.1203], ["Nb", "1a", 0.1354, 0.3088, 0.8394], ["P", "1a", 0.029, 0.2387, 0.2344], ["P", "1a", 0.2518, 0.5273, 0.4343], ["P", "1a", 0.4405, 0.816, 0.9334], ["P", "1a", 0.5517, 0.2207, 0.0354], ["P", "1a", 0.7377, 0.5327, 0.5174], ["P", "1a", 0.9483, 0.8222, 0.7325], ["O", "1a", 0.0134, 0.5812, 0.8103], ["O", "1a", 0.0499, 0.1935, 0.0725], ["O", "1a", 0.0994, 0.6997, 0.2425], ["O", "1a", 0.105, 0.8477, 0.6608], ["O", "1a", 0.1793, 0.4128, 0.5968], ["O", "1a", 0.2264, 0.0832, 0.3806], ["O", "1a", 0.2337, 0.0015, 0.9107], ["O", "1a", 0.3186, 0.636, 0.4871], ["O", "1a", 0.3821, 0.2065, 0.9809], ["O", "1a", 0.4132, 0.3321, 0.4332], ["O", "1a", 0.4254, 0.855, 0.7334], ["O", "1a", 0.4702, 0.6055, 0.0872], ["O", "1a", 0.5246, 0.4292, 0.8815], ["O", "1a", 0.5513, 0.1868, 0.2305], ["O", "1a", 0.5751, 0.7166, 0.531], ["O", "1a", 0.5848, 0.8634, 0.9629], ["O", "1a", 0.6815, 0.4025, 0.4867], ["O", "1a", 0.7467, 0.0309, 0.0588], ["O", "1a", 0.7532, 0.9655, 0.5867], ["O", "1a", 0.8161, 0.6388, 0.3697], ["O", "1a", 0.8749, 0.1999, 0.3014], ["O", "1a", 0.8941, 0.3624, 0.7175], ["O", "1a", 0.9372, 0.8538, 0.8964], ["O", "1a", 0.9683, 0.4725, 0.1485]], "relaxed_in": "r²SCAN+U (U = 2.4 eV on Ni and 1.7 eV on Mn)", "starting_structure": "a calculated one from the Materials Project"}, "ground_state": {"method": "r²SCAN+U", "program": "our DFT code", "energy_above_hull_meV_per_atom": 56, "magnetic_order": "ferrimagnetic", "kind_of_order_is_decided_in_this_method": false}, "notes_on_the_results": {"notes": ["By Löwdin's projections, Nb's d orbitals hold 2.91 electrons, and dxy + dx²−y² − (dxz + dyz)/2 − dz² is +0.02, with z along the axis of Vzz. These counts move charge from anions to cations, so they compare only between sites with like neighbours, and to about 0.03 electron. A positive imbalance makes Vzz more positive, but uneven p orbitals, which aren't counted, often outweigh it.", "The gradient at Ni1 and Ni2 is less sure than the known error says. In our repeats of gradients over 0.3 × 10²¹ V/m² that passed our other checks, our DFT code's and VASP's sizes differed by over a quarter at 17 of 48 sites of Ni and 12 of 44 of Ir, against 4% of all others.", "Where the asymmetry is near 1, Vzz's sign and axis say little.", "The remaining notes are on the crystal's structure and ground state.", "The crystal's relaxation began in space group R3 with 36 atoms in the primitive cell, and didn't keep that symmetry.", "The magnetic order is undecided, since the lowest states are too close to rank with confidence.", "The electrons with a U may settle in several states, and this is the lowest that a search found in this cell."]}, "run_times": {"this_property": ["Our DFT code, r²SCAN+U single point with electric field gradients (36 atoms, 144 k-points, spin-polarised): 3.3 min on 16 vCPUs (AMD EPYC).", "Our DFT code, r²SCAN+U single point (36 atoms, 144 k-points, spin-polarised): 4.4 min on 16 vCPUs (AMD EPYC).", "Together these used 2.1 vCPU-hours."]}}